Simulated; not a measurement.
{"formula": "ZrAl3", "space_group": "I4/mmm", "property": "an error bar on a formation energy", "method": {"name": "BEEF-vdW's ensemble, starting from the crystal as relaxed in r²SCAN", "program": "VASP 6.6.1", "settings": {"compare": "elements"}, "run_in": "BEEF-vdW", "as_run": ["Energies in BEEF-vdW, by VASP. Each spread is one standard deviation over its ensemble of functionals, with the structures and densities held.", "The crystal was relaxed again in BEEF-vdW, without spin, as its ground state had no moments, and its volume grew by 1.0%."], "by_quantity": ["formation energy: BEEF-vdW, with its ensemble's spread"], "in_general": "The crystal, its elements and competing phases are relaxed in BEEF-vdW, which has an ensemble of variants (Wellendorff et al., 2012). All variants are GGAs with the same dispersion, so their spread misses shared errors. Of our 124 nonmagnetic compounds, 65% had a measured enthalpy within one spread. BEEF-vdW's formation enthalpies averaged 0.18 eV per atom too shallow for insulators, 0.12 for carbides, nitrides and borides, and about right for intermetallics. VASP gives the energies, their parts, forces and stresses, and ASE makes the ensemble's members from the parts. Our own scripts step the structures to their minima, take differences between phases, and work out the members' spread and shares."}, "notes": ["Energies in BEEF-vdW, by VASP. Each spread is one standard deviation over its ensemble of functionals, with the structures and densities held.", "It wasn't set against any competing phase."], "values": {"formation_energy_in_BEEF-vdW_in_eV_per_atom": -0.493, "spread_of_the_formation_energy_over_BEEF-vdW's_ensemble_in_eV_per_atom": 0.023}, "structure": {"cell": {"a": 4.001, "c": 17.23}, "sites": [["Zr", "4e", 0, 0, 0.1189], ["Al", "4c", 0, 0.5, 0], ["Al", "4d", 0, 0.5, 0.25], ["Al", "4e", 0, 0, 0.3746]], "relaxed_in": "r²SCAN", "starting_structure": "a measured one from the Crystallography Open Database"}, "notes_on_the_results": {"notes": ["The crystal was relaxed again in BEEF-vdW, without spin, as its ground state had no moments, and its volume grew by 1.0%.", "Formation energy: −0.493 eV per atom, with a spread of 0.023, from hcp Zr (space group P6_3/mmc) and fcc Al (space group Fm-3m)."], "on_the_method": {"uncertainty_of_the_calculation": {"formation energy": "0.02 eV per atom"}}}, "run_times": {"this_calculation": ["VASP, BEEF-vdW single point, 2 runs (8 atoms): 22 s (75 k-points, light settings) and 48 s (400 k-points) on 16 vCPUs (AMD EPYC).", "The learned potential PET-OMat, finite-difference Hessian to precondition DFT's relaxation, 2 runs (8 atoms): 9 to 10 s each on 4 vCPUs (Intel Xeon).", "VASP, BEEF-vdW relaxation, 2 runs (8 atoms, 3 steps): 67 s (144 k-points) and 1.9 min (400 k-points) on 16 vCPUs (AMD EPYC).", "VASP, BEEF-vdW single point with its error ensemble, 3 runs: from 16 s (1 atom, 19×19×19 k-mesh) to 52 s (8 atoms, 400 k-points) on 16 vCPUs (AMD EPYC), summing to 95 s.", "Together these used 93 vCPU-minutes."]}}